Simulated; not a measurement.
{"formula": "Sc4C2Sb", "space_group": "Cmcm", "property": "electric field gradients and quadrupole couplings", "method": {"name": "r²SCAN", "program": "dft", "known_error": "In our tests on 74 crystals, none a known magnet or with a U, 83 quadrupole couplings lay typically 10% from the measured ones, but small ones can be far off, and in four salts with nearly degenerate d orbitals Fe's Mössbauer splittings were mostly 1.6 to 3 times too large."}, "notes": ["Spin–orbit coupling is left out, which can move the gradients at and beside Sb. In our tests it moved some heavy elements' by next to nothing, and Bi's in Bi₂Se₃ by over half.", "The gradients are those of the magnetic state, whose order, uneven filling of the orbitals or slight distortion can give a site a gradient or an asymmetry that the structure's symmetry forbids.", "The remaining notes are on the crystal's structure and ground state.", "r²SCAN can give a metal moments that are too large, or that the real one lacks, and can choose the wrong order."], "caution": "Some of these results are doubtful; see the notes after them.", "structure": {"cell": {"a": 3.507, "b": 11.481, "c": 11.977}, "sites": [["Sc", "4a", 0, 0, 0], ["Sc", "4c", 0, 0.411, 0.25], ["Sc", "8f", 0, 0.2576, 0.5997], ["C", "8f", 0, 0.365, 0.0583], ["Sb", "4c", 0, 0.1097, 0.25]], "relaxed_in": "r²SCAN", "starting_structure": "a calculated one from the Alexandria database"}, "values": {"sites": null}, "ground_state": {"method": "r²SCAN", "program": "dft", "energy_above_hull_meV_per_atom": 31, "magnetic_order": "antiferromagnetic"}, "notes_on_the_results": {"notes": ["The gradients are for atoms at rest. Vzz is the tensor's principal value of largest size, in 10²¹ V/m², and η its asymmetry. C_Q is the size of eQVzz/h, for ¹²¹Sb, which has spin 5/2 and Q = −543 mb (Stone, IAEA, INDC(NDS)-0833, 2021). A site's number counts its element's sites in the structure's order. None is given as a value, since a gradient at Sb didn't settle.", "The gradient at Sb didn't settle, since its Vzz of about +6.65 changes by 1.79 on a coarser mesh of k-points.", "Vzz at other sites: Sc1 +8.26, Sc2 −7.14, Sc3 +1.61, C +0.32 (with η = 0.90, so of unsure sign).", "At another element's site that isn't called unsure, a coarser mesh of k-points may change the gradient by up to a quarter, or by 0.04 × 10²¹ V/m² where it is small."]}, "run_times": {"this_property": ["r²SCAN single point with electric field gradients, 2 runs (28 atoms, spin-polarised): 57 s (108 k-points) and 1.9 min (240 k-points) on 16 vCPUs (AMD EPYC)."]}}